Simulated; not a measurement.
{"formula": "CrGeTe3", "space_group": "Cmc2_1", "property": "altermagnetism and spin splitting", "method": {"name": "r²SCAN+rVV10", "program": "The DFT code and BoltzTraP2 26.3.1", "known_error": "Its classing of a given order agreed with a second analysis for all 137 antiferromagnets in our tests, and r²SCAN overstated the largest splitting by 40% in the one metal that we set against photoemission (Yang et al., arXiv:2405.12575)."}, "notes": ["These values belong to the calculated collinear order, which may well not be the real one, and another order would have others.", "The remaining notes are on the crystal's structure and ground state.", "r²SCAN+rVV10 can give a metal moments that are too large, or that the real one lacks, and can choose the wrong order."], "caution": "Some of these results are doubtful; see the notes after them.", "values": {"is_altermagnet": true, "largest_spin_moment_within_a_sphere_μB": 3.09, "wave_type": "d", "mean_splitting_in_the_top_1_eV_of_filled_states_eV": 0.039, "mean_splitting_in_the_bottom_1_eV_of_empty_states_eV": 0.04, "largest_splitting_in_those_filled_states_eV": 0.232, "largest_spin_polarisation_of_a_current_percent": 6, "is_clearly_below_other_sorts_of_order": false, "best_other_order_less_best_altermagnet_meV_per_magnetic_atom": 0.4}, "measured": ["Measured on Cr2Ge2Te6 (layered van der Waals crystal, ferromagnetic, R-3): ordered moment 3 μB (single crystal, for Cr, 10 K, magnetization)."], "structure": {"cell": {"a": 3.994, "b": 19.957, "c": 6.869}, "sites": [["Cr", "4a", 0, 0.1699, 0], ["Ge", "4a", 0, 0.356, 0.0285], ["Te", "4a", 0, 0.0761, 0.7054], ["Te", "4a", 0, 0.2553, 0.3259], ["Te", "4a", 0, 0.4049, 0.6573]], "relaxed_in": "r²SCAN+rVV10", "starting_structure": "a calculated one from the Alexandria database"}, "ground_state": {"method": "r²SCAN+rVV10", "program": "dft", "energy_above_hull_meV_per_atom": 92, "magnetic_order": "antiferromagnetic"}, "notes_on_the_results": {"notes": ["In the calculated order, spins are parallel out to 3.99 Å, and opposed in all of the Cr–Cr pairs at 5.10 Å and in none at 6.87 Å. The real crystal's pattern can be another.", "It is an altermagnet, of d-wave type. No translation or inversion takes one spin's atoms to the other's, but a twofold screw rotation does. So the two spins' bands are split, with a sign that changes across two surfaces through Γ. Of the orders that were searched, the best that isn't an altermagnet lies within 4 meV per Cr of it, which is too close to rank. That compares the best order of each sort on the structure and k-points of the search's rougher runs, and so leaves out what each gains by relaxing. The two oppose about the same shares of the near pairs of spins, so a list of orders by those shares may show them as one. An order that alternates from cell to cell is no altermagnet. For each of the 5 distinct ways to double the cell, the one that is most like this order was also run, with no atom moved from this order's own relaxed structure. The lowest of those, which alternates across the (010) planes, lies within 4 meV per Cr of it, which is too close to rank. The energy that is given for the best other order counts the lowest of the doubled cells too.", "The splittings leave out spin–orbit coupling, and are between each band and the same band of the other spin at its k-point. A mean splitting is over a mesh of 251 k-points that is skewed to keep off the planes where symmetry allows no splitting. The largest splitting found in the top 1 eV of the filled states is 0.23 eV, between −1.13 and −0.89 eV from the Fermi level, at a point near k = (0.28, 0.5, 0.31). Bands are paired in order of energy, which understates a splitting where they cross. By BoltzTraP2, at 300 K and with one relaxation time for both spins, a current is polarised by up to 6%. Here k is in the reciprocal axes of the conventional cell.", "The remaining notes are on the crystal's structure and ground state.", "The crystal lies 92 meV per atom above another structure of this formula, a measured one (COD 1543733) in space group R-3."]}, "run_times": {"this_property": ["r²SCAN+rVV10 single point with band energies (10 atoms, 320 k-points, bands at 125 k-points, spin-polarised): 90 s on 16 vCPUs (Intel Xeon).", "BoltzTraP2, band interpolation and Boltzmann transport for one spin (10 atoms, 5 bands, 238 irreducible k-points): 3 s on 16 vCPUs (AMD EPYC).", "r²SCAN+rVV10 single point, 6 runs (spin-polarised): from 14 s to 77 s (both of those: 20 atoms, 96 k-points) on 16 vCPUs, summing to 3.4 min.", "Together these used 79 vCPU-minutes."]}}